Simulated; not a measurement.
{"formula": "Cu2Se", "space_group": "P4_32_12", "property": "electric field gradients and quadrupole couplings", "method": {"name": "r²SCAN", "program": "dft", "known_error": "In our tests on 74 crystals, 83 quadrupole couplings of various elements lay typically 10% from the measured ones, and within 25% four times in five, though small ones can be far off."}, "notes": ["The gradients are for atoms at rest. Vzz is the tensor's principal value of largest size. A coupling is the size of eQVzz/h, for the isotope's tabulated quadrupole moment Q (Stone, IAEA, INDC(NDS)-0833, 2021).", "The remaining notes are on the crystal's structure and ground state.", "r²SCAN puts Cu's and Ag's filled d levels too high, so such a compound's gap is typically 0.6 to 1.1 eV too narrow, and can close."], "values": {"sites": {"Cu": {"Vzz_1e21_V_per_m2": 4.57, "asymmetry": 0.47, "Vzz_axis": "at 88° to its shortest bond (to Se)", "isotope": "63Cu", "quadrupole_coupling_size_MHz": 24.3, "highest_NQR_line_MHz": 12.6}, "Se": {"Vzz_1e21_V_per_m2": -15.6, "asymmetry": 0.23}}}, "structure": {"cell": {"a": 4.267, "c": 10.773}, "sites": [["Cu", "8b", 0.0724, 0.3937, 0.0818], ["Se", "4a", 0.9044, 0.9044, 0]], "relaxed_in": "r²SCAN", "starting_structure": "a calculated one from the Open Quantum Materials Database"}, "ground_state": {"method": "r²SCAN", "program": "dft", "energy_above_hull_meV_per_atom": 64, "magnetic_order": "none"}, "notes_on_the_results": {"notes": ["By Löwdin's projections, Cu's d orbitals hold 9.82 electrons, and dxy + dx²−y² − (dxz + dyz)/2 − dz² is −0.01, with z along the axis of Vzz. These counts move charge from anions to cations, so they compare only between sites with like neighbours, and to about 0.03 electron. A positive imbalance makes Vzz more positive, but uneven p orbitals, which aren't counted, often outweigh it.", "The remaining notes are on the crystal's structure and ground state.", "Only estimates put some other structures of this formula higher, so one may still be lower. They rest partly on stored DFT results in the DFT code's r²SCAN+rVV10, shifted by a fit to the scale of the DFT code's r²SCAN, and partly on structures that a learned potential relaxed, and DFT didn't."]}, "run_times": {"this_property": ["r²SCAN single point with electric field gradients (12 atoms, 196 k-points): 27 s on 4 vCPUs (Intel Xeon).", "r²SCAN single point (12 atoms, 196 k-points): 33 s on 4 vCPUs (Intel Xeon).", "Together these used 4.0 vCPU-minutes."]}}